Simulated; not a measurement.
{"formula": "Gd2Ge2O7", "space_group": "C2/m", "property": "infrared spectrum", "method": {"name": "r²SCAN, from the harmonic vibrations at Γ and the Born charges, with those charges from Berry phases, and with the electronic permittivity in HSE06", "program": "dft", "known_error": "In our tests of r²SCAN on 200 measured infrared and Raman lines of 41 crystals, half of the frequencies were within 1.6% and nine in ten within 7%, soft ones worst, but no intensity was compared with a measurement; none of those tests was on a magnet."}, "notes": ["In our tests HSE06's electronic permittivity was 5% below the measured one in MnO, and 7 to 25% below PBEsol+U's in four oxides.", "By symmetry, the optical modes are 8Ag + 7Bg, seen in Raman spectra alone; and 6Au + 9Bu, seen in infrared spectra alone.", "Only a few kinds of bond are examined in naming a mode's motion, so it may also stretch others.", "The lines are at their harmonic, transverse frequencies. Stability away from Γ wasn't calculated. Intensities are areas, averaged over directions and for a mole of the formula as it's written. A relative one has the largest as 100, and is null where symmetry forbids the line. Brackets give the direction of the field that is absorbed. Only the main shares of the kinetic energy are given.", "The remaining notes are on the crystal's structure and ground state.", "The gap in r²SCAN is typically 20 to 30% too narrow, by our tests.", "r²SCAN can choose the wrong magnetic order, or give one to a crystal that really has none."], "caution": "Some of these results are doubtful; see the notes after them.", "structure": {"cell": {"a": 7.114, "b": 9.245, "c": 4.968, "beta": 101.85}, "sites": [["Gd", "4g", 0, 0.3043, 0], ["Ge", "4i", 0.2268, 0, 0.4124], ["O", "2c", 0, 0, 0.5], ["O", "4i", 0.3937, 0, 0.7232], ["O", "8j", 0.2405, 0.1559, 0.2171]], "relaxed_in": "r²SCAN", "starting_structure": "a calculated one from the Alexandria database"}, "values": {"infrared_active_lines": 15, "strongest_line_cm-1": 714, "its_intensity_km_per_mol": 1708, "total_intensity_km_per_mol": 8224, "highest_polar_longitudinal_frequency_cm-1": 989, "lines": [{"frequency_cm-1": 44, "symmetry": "Au (∥ b)", "relative_intensity": 4, "raman_active": false, "kinetic_energy": "O 86%", "motion": "bends Ge₂O₇ groups"}, {"frequency_cm-1": 81, "symmetry": "Bu (⊥ b)", "relative_intensity": 4, "raman_active": false, "kinetic_energy": "O 89%", "motion": "bends Ge₂O₇ groups"}, {"frequency_cm-1": 85, "symmetry": "Bg", "relative_intensity": null, "raman_active": true, "kinetic_energy": "Gd 92%"}, {"frequency_cm-1": 129, "symmetry": "Ag", "relative_intensity": null, "raman_active": true, "kinetic_energy": "Gd 72%, Ge 17%"}, {"frequency_cm-1": 133, "symmetry": "Bg", "relative_intensity": null, "raman_active": true, "kinetic_energy": "Gd 36%, Ge 35%, O 29%"}, {"frequency_cm-1": 162, "symmetry": "Bu (⊥ b)", "relative_intensity": 4, "raman_active": false, "kinetic_energy": "Ge 50%, Gd 40%"}, {"frequency_cm-1": 164, "symmetry": "Bg", "relative_intensity": null, "raman_active": true, "kinetic_energy": "Gd 53%, O 46%"}, {"frequency_cm-1": 183, "symmetry": "Au (∥ b)", "relative_intensity": 4, "raman_active": false, "kinetic_energy": "O 87%", "motion": "bends Ge₂O₇ groups"}, {"frequency_cm-1": 202, "symmetry": "Bu (⊥ b)", "relative_intensity": 36, "raman_active": false, "kinetic_energy": "O 63%, Gd 28%"}, {"frequency_cm-1": 229, "symmetry": "Ag", "relative_intensity": null, "raman_active": true, "kinetic_energy": "O 49%, Ge 29%, Gd 21%", "motion": "turns Ge₂O₇ groups"}, {"frequency_cm-1": 250, "symmetry": "Au (∥ b)", "relative_intensity": 9, "raman_active": false, "kinetic_energy": "O 42%, Ge 34%, Gd 24%", "motion": "stretches Gd–O"}, {"frequency_cm-1": 283, "symmetry": "Ag", "relative_intensity": null, "raman_active": true, "kinetic_energy": "O 64%, Ge 33%", "motion": "bends Ge₂O₇ groups"}, {"frequency_cm-1": 286, "symmetry": "Bu (⊥ b)", "relative_intensity": 31, "raman_active": false, "kinetic_energy": "O 83%", "motion": "bends Ge₂O₇ groups"}, {"frequency_cm-1": 293, "symmetry": "Bg", "relative_intensity": null, "raman_active": true, "kinetic_energy": "O 54%, Ge 31%, Gd 16%", "motion": "turns Ge₂O₇ groups"}, {"frequency_cm-1": 297, "symmetry": "Bu (⊥ b)", "relative_intensity": 10, "raman_active": false, "kinetic_energy": "O 53%, Ge 41%", "motion": "bends Ge₂O₇ groups"}, {"frequency_cm-1": 313, "symmetry": "Ag", "relative_intensity": null, "raman_active": true, "kinetic_energy": "Ge 56%, O 44%", "motion": "bends Ge₂O₇ groups"}, {"frequency_cm-1": 355, "symmetry": "Ag", "relative_intensity": null, "raman_active": true, "kinetic_energy": "O 76%, Ge 21%", "motion": "bends Ge₂O₇ groups"}, {"frequency_cm-1": 361, "symmetry": "Au (∥ b)", "relative_intensity": 50, "raman_active": false, "kinetic_energy": "O 84%, Ge 16%", "motion": "bends Ge₂O₇ groups"}, {"frequency_cm-1": 369, "symmetry": "Bg", "relative_intensity": null, "raman_active": true, "kinetic_energy": "O 99%", "motion": "bends Ge₂O₇ groups"}, {"frequency_cm-1": 396, "symmetry": "Bu (⊥ b)", "relative_intensity": 80, "raman_active": false, "kinetic_energy": "O 90%", "motion": "bends Ge₂O₇ groups"}, {"frequency_cm-1": 404, "symmetry": "Bg", "relative_intensity": null, "raman_active": true, "kinetic_energy": "O 85%", "motion": "bends Ge₂O₇ groups"}, {"frequency_cm-1": 460, "symmetry": "Ag", "relative_intensity": null, "raman_active": true, "kinetic_energy": "O 75%, Ge 25%", "motion": "bends Ge₂O₇ groups"}, {"frequency_cm-1": 513, "symmetry": "Au (∥ b)", "relative_intensity": 7, "raman_active": false, "kinetic_energy": "O 98%", "motion": "bends Ge₂O₇ groups"}, {"frequency_cm-1": 714, "symmetry": "Bu (⊥ b)", "relative_intensity": 100, "raman_active": false, "kinetic_energy": "O 83%, Ge 17%", "motion": "stretches Ge–O antisymmetrically"}, {"frequency_cm-1": 716, "symmetry": "Au (∥ b)", "relative_intensity": 77, "raman_active": false, "kinetic_energy": "O 84%, Ge 16%", "motion": "stretches Ge–O antisymmetrically"}, {"frequency_cm-1": 743, "symmetry": "Bg", "relative_intensity": null, "raman_active": true, "kinetic_energy": "O 84%, Ge 16%", "motion": "stretches Ge–O antisymmetrically"}, {"frequency_cm-1": 744, "symmetry": "Bu (⊥ b)", "relative_intensity": 30, "raman_active": false, "kinetic_energy": "O 94%", "motion": "stretches Ge–O"}, {"frequency_cm-1": 757, "symmetry": "Ag", "relative_intensity": null, "raman_active": true, "kinetic_energy": "O 86%", "motion": "stretches Ge–O antisymmetrically"}, {"frequency_cm-1": 810, "symmetry": "Ag", "relative_intensity": null, "raman_active": true, "kinetic_energy": "O 96%", "motion": "stretches Ge–O symmetrically"}, {"frequency_cm-1": 946, "symmetry": "Bu (⊥ b)", "relative_intensity": 35, "raman_active": false, "kinetic_energy": "O 96%", "motion": "stretches Ge–O antisymmetrically"}]}, "ground_state": {"method": "r²SCAN", "program": "dft", "energy_above_hull_meV_per_atom": 18, "magnetic_order": "antiferromagnetic"}, "notes_on_the_results": {"notes": ["The second strongest line, at 396 cm⁻¹, is 80% as strong as the strongest, so a small error could make them change places.", "The Born charges, as means over directions and each element's atoms, are 3.88 for Gd, 3.60 for Ge and −2.14 for O. A line's dipole needn't follow from the mean Born charges, since their principal values run from −3.72 to −1.20 for O.", "The remaining notes are on the crystal's structure and ground state.", "The crystal lies 18 meV per atom above another structure of this formula, one from OQMD in space group P4_12_12.", "Another structure of this formula, a measured one (COD 1528084) in space group P1, lies 11 meV per atom below the crystal."]}, "run_times": {"this_property": ["r²SCAN finite-difference Γ-point phonons with their ground state (11 atoms, 60 k-points, spin-polarised): 5.6 min on 16 vCPUs (AMD EPYC).", "r²SCAN single point with Berry-phase polarisation, 20 runs (11 atoms, 80 k-points, spin-polarised): 86 s to 2.2 min each on 4 vCPUs (AMD EPYC), summing to 40 min.", "HSE06 single point (11 atoms, 16 k-points, spin-polarised): 26 s on 16 vCPUs (AMD EPYC).", "HSE06 DFPT permittivity and Born charges with their ground state (11 atoms, 16 k-points, 96-point k-mesh for the field's response in a reduced basis, 128-point k-mesh for the sum of the electric susceptibility, 12-point k-mesh for the exact exchange in that response, spin-polarised): 19 min on 32 vCPUs (AMD EPYC).", "Together these used 15 vCPU-hours."]}}